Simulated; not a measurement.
{"formula": "KSi2P3", "space_group": "C2/c", "property": "relaxed structure and ground state", "method": {"name": "optB88-vdW", "program": "VASP 6.6.1", "in_general": "The crystal is relaxed with density functional theory in VASP, a plane-wave PAW code, using optB88-vdW, a nonlocal van der Waals functional, with spin. DFT starts from a learned potential's guess (PET-MAD or PET-OMat) where that lies near the starting structure, and from the starting structure too where the guess goes far. A few collinear magnetic orders are tried wherever a moment survives, and the relaxation keeps the starting symmetry unless such an order lowers it. All this is at 0 K, for perfectly ordered crystals, without zero-point energy, spin–orbit coupling or a Hubbard U. VASP gives the energies, forces and stresses, and our own optimiser moves the atoms and the cell, with the stress corrected for the finite cutoff."}, "structure": {"cell": {"a": 10.211, "b": 10.211, "c": 21.047, "beta": 96.97}, "sites": [["K", "8f", 0.0792, 0.1878, 0.0682], ["K", "8f", 0.1701, 0.4372, 0.4317], ["Si", "4e", 0, 0.061, 0.25], ["Si", "4e", 0, 0.5641, 0.25], ["Si", "8f", 0.0313, 0.1875, 0.8751], ["Si", "8f", 0.2188, 0.4375, 0.6252], ["Si", "8f", 0.2484, 0.1875, 0.75], ["P", "8f", 0.078, 0.3127, 0.5615], ["P", "8f", 0.1006, 0.4297, 0.1836], ["P", "8f", 0.1162, 0.0543, 0.6827], ["P", "8f", 0.1338, 0.1954, 0.3164], ["P", "8f", 0.15, 0.3206, 0.8173], ["P", "8f", 0.1724, 0.0623, 0.9386]], "relaxed_in": "optB88-vdW", "starting_structure": "a measured one from the Crystallography Open Database", "before_relaxation": {"space_group": "C2/c", "cell": {"a": 10.133, "b": 10.138, "c": 21.118, "beta": 96.88}, "sites": [["K", "8f", 0.079, 0.1879, 0.067], ["K", "8f", 0.1706, 0.4373, 0.433], ["Si", "4e", 0, 0.061, 0.25], ["Si", "4e", 0, 0.564, 0.25], ["Si", "8f", 0.031, 0.1875, 0.8736], ["Si", "8f", 0.2192, 0.4375, 0.6266], ["Si", "8f", 0.2484, 0.1877, 0.75], ["P", "8f", 0.0787, 0.3125, 0.5639], ["P", "8f", 0.1013, 0.4301, 0.1847], ["P", "8f", 0.1156, 0.0556, 0.6838], ["P", "8f", 0.134, 0.1953, 0.3153], ["P", "8f", 0.1488, 0.3195, 0.8164], ["P", "8f", 0.1718, 0.0623, 0.9361]]}}, "values": {"volume_Å3_per_atom": 22.69, "density_g_per_cm3": 2.3, "formation_energy_eV_per_atom": -0.402, "band_gap_eV": 1.07, "least_direct_gap_eV": 1.17, "magnetic_order": "none"}, "measured": ["Measured at an unlisted temperature: a = 10.133 Å, b = 10.138 Å, c = 21.118 Å and β = 96.88° (Feng et al., Journal of Solid State Chemistry, 2013; COD 1562574). The relaxed volume is 1.1% larger. In the measured cell, the relaxed fractional coordinates put every atom within 0.06 Å of its measured place."], "notes_on_the_results": {"notes": ["Relaxed KSi₂P₃: space group C2/c, 48 atoms in the primitive cell, 22.69 Å³ per atom, 2.30 g/cm³", "Neighbours: K1 and K2 have 8 P at 3.25 to 3.61 Å and 2 K at 3.60 to 3.62 Å. Si1, Si2 and Si5 have 4 P at 2.28 to 2.29 Å [SiP₄ tetrahedron, angles 104 to 118°]. Si3 and Si4 have 4 P at 2.24 to 2.27 Å [SiP₄ tetrahedron, angles 107 to 116°]. P1 and P6 have 2 Si at 2.24 Å (107° apart) and 4 K at 3.25 to 3.61 Å. P2, P3, P4 and P5 have 3 Si at 2.27 to 2.29 Å and 2 K at 3.44 to 3.45 Å. The shortest Si–Si distance is 3.59 Å.", "Formation energy: −0.402 eV per atom, from bcc K (space group Im-3m), Si (space group Fd-3m) and black P (space group Cmce; measured enthalpies usually start from red P or else from white P, which lies higher).", "Magnetism: no moments survive from a start with parallel spins.", "Band gap (optB88-vdW): 1.07 eV, indirect, from a point near k = (0.33, 0.33, 0) to Γ. At their nearest, the two edges' k-points lie 0.29 Å⁻¹ apart. The least direct gap is 1.17 eV, at Γ. Here k is in the reciprocal axes of the conventional cell."]}, "run_times": {"this_calculation": ["The learned potential PET-MAD, first guess at the structure, which DFT may not use (48 atoms): 13 s on 4 vCPUs (AMD EPYC).", "VASP, optB88-vdW single point, 2 runs (48 atoms): 4.3 min (18 k-points) and 5.3 min (9 k-points, spin-polarised, light settings) on 32 vCPUs (Intel Xeon).", "The learned potential PET-OMat, finite-difference Hessian to precondition DFT's relaxation (48 atoms): 17 s on 4 vCPUs (Intel Xeon).", "VASP, optB88-vdW relaxation (48 atoms, 9 k-points, 4 steps): 8.2 min on 32 vCPUs (Intel Xeon).", "VASP, optB88-vdW single point with band energies (48 atoms, 15 k-points, bands at 101 k-points): 20 min on 32 vCPUs (Intel Xeon).", "Together these used 20 vCPU-hours."]}}